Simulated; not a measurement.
{"formula": "Cu3OF5", "space_group": "P1", "property": "band gap", "method": {"name": "HSE06, without phonons or spin–orbit coupling", "program": "dft", "known_error": "In our tests on nine magnetic oxides of copper, HSE06's gap was always wider than the measured one, by 1.4 eV on average."}, "notes": ["The least direct gap is taken within one spin.", "HSE06 can hold up moments and open a false gap in a compound of more than divalent copper that is really a metal.", "Coordinates of k are in the reciprocal axes of the conventional cell.", "The remaining notes are on the crystal's structure and ground state.", "Without a U, r²SCAN can turn an insulating oxide or halide with moments into a metal.", "r²SCAN can give a metal moments that are too large, or that the real one lacks, and can choose the wrong order."], "structure": {"cell": {"a": 4.638, "b": 5.661, "c": 7.523, "alpha": 88.17, "beta": 91.19, "gamma": 93.14}, "sites": [["Cu", "1a", 0, 0, 0], ["Cu", "1a", -0.0026, 0.341, 0.6527], ["Cu", "1a", 0.5118, 0.8381, 0.6533], ["Cu", "1a", 0.5167, 0.5211, 0.9961], ["Cu", "1a", 0.512, 0.2092, 0.335], ["Cu", "1a", 0.9742, 0.6758, 0.3185], ["O", "1a", 0.8016, 0.7348, 0.0957], ["O", "1a", 0.82, 0.3889, 0.4303], ["F", "1a", 0.2008, 0.6826, 0.5414], ["F", "1a", 0.1936, 0.2904, 0.8924], ["F", "1a", 0.205, -0.0017, 0.2274], ["F", "1a", 0.3267, 0.778, 0.879], ["F", "1a", 0.3064, 0.1809, 0.5566], ["F", "1a", 0.2943, 0.5025, 0.216], ["F", "1a", 0.7037, 0.886, 0.4291], ["F", "1a", 0.711, 0.5002, 0.7717], ["F", "1a", 0.6806, 0.2452, 0.0988], ["F", "1a", 0.8167, 0.0051, 0.7688]], "relaxed_in": "r²SCAN", "starting_structure": "a calculated one from the Materials Project"}, "values": {"band_gap_eV": 1.49, "gap_type": "indirect", "valence_top_at": "Γ", "conduction_bottom_at": "zone-boundary point k = (0, 0.5, 0)", "least_direct_gap_eV": 1.52, "least_direct_gap_at": "zone-boundary point k = (0, 0.5, 0)"}, "ground_state": {"method": "r²SCAN", "program": "dft", "energy_above_hull_meV_per_atom": 74, "band_gap_eV": 0.0, "magnetic_order": "ferrimagnetic"}, "notes_on_the_results": {"notes": ["Both edges belong to the minority spin.", "The structure was relaxed as a metal's, since r²SCAN leaves it no gap."]}, "run_times": {"this_property": ["HSE06 single point with band energies (18 atoms, 80 k-points, bands at 10 k-points, spin-polarised): 4.4 min on 16 vCPUs (AMD EPYC)."]}}